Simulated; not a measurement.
{"formula": "Y2ScCrS6", "space_group": "P2_1/c", "property": "surface energy and band edges", "of": {"face": "(1 1 1)", "termination": "S, with 3 S at 0.74 Å beneath it as cut"}, "method": {"name": "r²SCAN on a slab", "program": "dft", "known_error": "Magnets with a gap are untested, and on ten faces of other crystals ionisation energies were on average 0.8 eV too low in r²SCAN and 0.4 eV off in HSE06, and up to 1.7 and 1.1 too low."}, "notes": ["The slab was started in the crystal's magnetic order, and no other was tried at the face.", "The band edges are the crystal's own, and leave out the face's states in the gap.", "The moments are sizes, for each element's outermost atoms, however deep those lie. Each is within a sphere whose radius is about 0.4 of its atom's shortest bond, so a change in that bond at the face changes the value by that alone.", "The cut isn't flat, but goes round some atoms.", "The cut breaks 9.9 Y–S (2.73 to 3.34 Å), 4.9 Sc–S (2.54 to 2.57 Å) and 1.6 Cr–S (2.42 Å) bonds per nm², for the two new faces together.", "The slab's atoms weren't shaken in DFT, so any distortion that orders the orbitals at the face may have been missed. In our tests with a U on six faces whose ions have a choice of orbitals, shaking lowered two surface energies, by 12 and 23%.", "The slab is bare and stoichiometric. A learned potential (PET-OMat) chose its cut and starting positions, from which r²SCAN relaxed it, with its middle held. A reconstruction may have been missed.", "The remaining notes are on the crystal's structure and ground state.", "r²SCAN can choose the wrong magnetic order, or give one to a crystal that really has none."], "caution": "The crystal's structure or ground state is in some doubt; see the notes after the results.", "structure": {"cell": {"a": 6.299, "b": 6.89, "c": 11.112, "beta": 123.37}, "sites": [["Y", "4e", 0.2931, 0.1009, 0.7538], ["Sc", "2a", 0, 0, 0], ["Cr", "2d", 0.5, 0, 0.5], ["S", "4e", 0.1251, 0.0384, 0.2591], ["S", "4e", 0.2491, 0.6801, 0.0642], ["S", "4e", 0.3929, 0.1928, 0.0634]], "relaxed_in": "r²SCAN", "starting_structure": "a calculated one from the Alexandria database", "slab": {"atoms": 240, "thickness_A": 19.9, "surface_cell": {"a": 15.5, "b": 16.61, "gamma": 71.0}}}, "values": {"surface_energy_J_per_m2": 0.84, "ionisation_energy_eV": 6.14, "electron_affinity_eV": 4.65, "gap_at_face_eV": 0.92, "filled_surface_states_above_valence_top_eV": 0.44, "empty_surface_states_below_conduction_bottom_eV": 0.13, "tensile_surface_stress_averaged_over_directions_N_per_m": 1.1, "outer_atoms_move_out_from_slab_middle_A": {"S": -0.1}, "moment_within_spheres_of_topmost_atoms_μB": {"Cr": 2.65}, "their_moment_within_spheres_in_the_crystal_μB": {"Cr": 2.7}}, "ground_state": {"method": "r²SCAN", "program": "dft", "energy_above_hull_meV_per_atom": 18, "magnetic_order": "antiferromagnetic"}, "notes_on_the_results": {"notes": ["A calculation of the band edges in HSE06 failed.", "Another cut of this face gives 0.76 J/m².", "The remaining notes are on the crystal's structure and ground state.", "Without a U, the gap in r²SCAN of a compound with moments on an open d shell can be several times too narrow."]}, "run_times": {"this_property": ["The learned potential PET-OMat, first guess at the structure, which DFT may not use (40 atoms): 13 s on 4 vCPUs (AMD EPYC).", "The learned potential PET-OMat, screening and relaxations of candidate slabs, 5 runs: from 62 s (at most 96 atoms, 1 face) to 12 min (at most 200 atoms, 7 faces) on 16 vCPUs (AMD EPYC), summing to 22 min.", "r²SCAN relaxation in a fixed cell, 6 runs (spin-polarised, cell with vacuum): from 26 s (40 atoms, 6 k-points, 5 steps) to 3.4 min (120 atoms, 4 k-points, 5 steps) on 16 vCPUs, summing to 13 min.", "r²SCAN relaxation in a fixed cell, 2 runs (240 atoms, spin-polarised, cell with vacuum, 5 steps): 5.8 min (4 k-points) and 8.1 min (2 k-points) on 32 vCPUs.", "r²SCAN single point, 18 runs (spin-polarised): from 10 s (40 atoms, 18 k-points) to 7.6 min (160 atoms, 4 k-points, cell with vacuum) on 16 vCPUs, summing to 39 min.", "r²SCAN single point, 4 runs (spin-polarised, cell with vacuum): from 6.6 min (240 atoms, 4 k-points) to 17 min (120 atoms, 40 k-points) on 32 vCPUs (Intel Xeon), summing to 42 min.", "r²SCAN single point with band energies, 2 runs (240 atoms, 4 k-points, bands at 14 k-points, spin-polarised, cell with vacuum): 30 to 32 min each on 32 vCPUs (Intel Xeon).", "r²SCAN single point with band energies, 3 runs (spin-polarised): from 11 s (40 atoms, 12 k-points, bands at 1 k-point) to 5.4 min (80 atoms, 9 k-points, bands at 17 k-points, cell with vacuum) on 16 vCPUs, summing to 10 min.", "HSE06 single point with band energies (40 atoms, 12 k-points, bands at 3 k-points, spin-polarised): 3.5 min on 32 vCPUs (Intel Xeon).", "HSE06 single point, 3 runs (spin-polarised, cell with vacuum): from 3.3 min (40 atoms, 4 k-points) to 6.3 min (160 atoms, 1 k-point) on 16 vCPUs, summing to 14 min.", "HSE06 single point, out of memory (160 atoms, 2 k-points, spin-polarised, cell with vacuum): 13 s on 16 vCPUs (AMD EPYC).", "Together these used 91 vCPU-hours.", "These runs were for 6 cuts of its faces together."]}}